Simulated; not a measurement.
{"formula": "BaMg2", "space_group": "P6_3/mmc", "property": "surface energy and work function", "of": {"face": "(0 0 0 1)", "termination": "half a plane of Mg, with Ba at 0.59 Å beneath it as cut"}, "method": {"name": "r²SCAN on a slab", "program": "dft", "known_error": "In our r²SCAN tests, work functions were 0.2 eV too low on average and up to 0.7 (37 faces of 16 crystals), and five elements' mean surface energies within 21% of measurement; compounds' are untested."}, "notes": ["The surface stress is rough: in our test on one face of a metal, it went from 0.8 to 1.9 N/m with the mesh and the thickness.", "The cut leaves half of one plane on each side, and a face that ends in a whole plane can have very different values.", "The cut breaks 23.3 Ba–Mg (3.80 to 3.90 Å), 7.8 Ba–Ba (4.03 Å) and 7.8 Mg–Mg (3.22 Å) bonds per nm², for the two new faces together.", "The slab is bare and stoichiometric. A learned potential (PET-OMat) chose its cut and starting positions, from which r²SCAN relaxed it. A reconstruction may have been missed, and no other thickness was tried."], "caution": "The crystal's structure or ground state is in some doubt; see the notes after the results.", "values": {"surface_energy_J_per_m2": 0.58, "work_function_eV": 2.22, "tensile_surface_stress_averaged_over_directions_N_per_m": 0.7, "outer_atoms_move_out_from_slab_middle_A": {"Mg": -0.37}}, "structure": {"cell": {"a": 6.679, "c": 10.549}, "sites": [["Ba", "4f", "1/3", "2/3", 0.0557], ["Mg", "2a", 0, 0, 0], ["Mg", "6h", 0.8402, 0.6804, 0.25]], "relaxed_in": "r²SCAN", "starting_structure": "a measured one from the Crystallography Open Database", "slab": {"atoms": 24, "thickness_A": 10.5, "surface_cell": {"a": 6.68, "b": 11.57, "gamma": 90.0}}}, "ground_state": {"method": "r²SCAN", "program": "dft", "energy_above_hull_meV_per_atom": 0, "magnetic_order": "none"}, "notes_on_the_results": {"notes": ["Another cut of this face gives 0.6 J/m², as the mean of its two sides.", "The remaining notes are on the crystal's structure and ground state.", "Learned potentials relaxed some other structures of this formula and put them higher, and DFT didn't calculate them, so one may still be lower."]}, "run_times": {"this_property": ["The learned potential PET-OMat, first guess at the structure, which DFT may not use (12 atoms): 8 s on 4 vCPUs (AMD EPYC).", "The learned potential PET-OMat, screening and relaxations of candidate slabs, 3 runs (at most 112 atoms): from 21 s (1 face) to 3.8 min (12 faces) on 16 vCPUs, summing to 5.2 min.", "r²SCAN relaxation in a fixed cell, 5 runs (cell with vacuum): from 14 s (12 atoms, 36 k-points, 4 steps) to 1.9 min (36 atoms, 18 k-points, 4 steps) on 16 vCPUs (AMD EPYC), summing to 4.9 min.", "r²SCAN single point, 9 runs: from 8 s (12 atoms, 567 k-points) to 2.5 min (36 atoms, 45 k-points, cell with vacuum) on 16 vCPUs (AMD EPYC), summing to 8.1 min.", "r²SCAN single point (12 atoms, 81 k-points, cell with vacuum): 30 s on 4 vCPUs (AMD EPYC).", "Together these used 4.9 vCPU-hours.", "These runs were for 5 cuts of its faces together."]}}